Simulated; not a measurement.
{"formula": "Zn4In2Ga5", "space_group": "C2/m", "property": "orbital make-up of the electronic states", "method": {"name": "r²SCAN, with Löwdin's projections of the states", "program": "our DFT code", "known_error": "In our tests on 61 crystals, our DFT code and VASP agreed within 0.05 eV on a centre and 1 point on a share nine times in ten, but another choice of orbitals often changes a share by 10 to 60% of itself, and typically moves a centre by 0.1 eV, or by 0.3 for an early metal's d and 0.7 for a metal's p."}, "notes": ["Our DFT code projects the states on free atoms' orbitals, made orthogonal by Löwdin's method, and our own script averages over energy, so counts and shares are approximate.", "A shell's centre is the mean energy of the middle 80% of its filled states, over all its element's atoms, and its marks are the means around their 10% and 90% points. Its count includes its share of the bonds, so a formally empty shell has one too.", "In our tests against measurement (in arXiv:1505.05245 and arXiv:2007.11150), r²SCAN put the d states of Zn and Cd 1.6 to 3.2 eV too high.", "Energies are from the Fermi level, and states are counted down to −17 eV. A shell may have gaps between its marks, so its centre is a mean and needn't be a level. Weight in a distant band can pull a mark far out, and the centre too.", "Densities of states are of both spins, and are converged to about 5%, except beside narrow peaks and in dips. Those at the Fermi level are averaged over about 0.1 eV, so beside a steep edge they take in its tail.", "The rest of the states lies in shells that aren't named, such as most elements' outer s, or in no orbital, as between the atoms. Most metals' empty p shells aren't projected on, so their neighbours' counts and shares take in part of that weight.", "These states are calculated without spin–orbit coupling, which would split In 5p."], "caution": "The crystal's structure or ground state is in some doubt; see the notes after the results.", "values": {"filled_shells": {"Zn 3d": {"electrons_per_atom": 9.9, "centre_eV": -7.77, "lower_mark_eV": -8.2, "upper_mark_eV": -7.3}, "In 5s": {"electrons_per_atom": 1.2, "centre_eV": -5.14, "lower_mark_eV": -9.2, "upper_mark_eV": -1.4}, "In 5p": {"electrons_per_atom": 2.0, "centre_eV": -3.76, "lower_mark_eV": -8.7, "upper_mark_eV": -0.6}, "Ga 4s": {"electrons_per_atom": 1.4, "centre_eV": -5.95, "lower_mark_eV": -9.6, "upper_mark_eV": -1.6}, "Ga 4p": {"electrons_per_atom": 2.4, "centre_eV": -3.49, "lower_mark_eV": -8.2, "upper_mark_eV": -0.6}}, "states_at_the_fermi_level_per_eV_per_atom": 0.35, "mean_states_per_eV_per_atom_in_ranges_from_the_fermi_level": {"−1.5 to 0 eV": 0.37, "−0.3 to 0 eV": 0.34, "0 to 0.3 eV": 0.33, "0 to 1.5 eV": 0.31}, "shares_at_the_fermi_level_percent": {"Ga 4p": 51, "In 5p": 18, "Ga 4s": 12, "In 5s": 4, "Zn 3d": 1, "the rest": 14}, "states_at_the_fermi_level_per_eV_per_atom_of_its_element": {"Zn 3d": 0.013, "In 5s": 0.075, "In 5p": 0.34, "Ga 4s": 0.09, "Ga 4p": 0.39}}, "structure": {"cell": {"a": 8.956, "b": 10.105, "c": 6.23, "beta": 132.27}, "sites": [["Zn", "8j", 0.1894, 0.2217, 0.1314], ["In", "4i", 0.2012, 0, 0.7912], ["Ga", "2a", 0, 0, 0], ["Ga", "8j", 0.0644, 0.369, 0.3495]], "relaxed_in": "r²SCAN", "starting_structure": "a calculated one from the Alexandria database"}, "ground_state": {"method": "r²SCAN", "program": "our DFT code", "energy_above_hull_meV_per_atom": 62, "magnetic_order": "none"}, "notes_on_the_results": {"notes": ["Within 1.5 eV of the Fermi level the density of states, per eV and atom and averaged over about 0.1 eV, is highest (0.40) at −0.70 eV. Within 1.5 eV of the Fermi level it is lowest (0.27) at +0.40 eV.", "The remaining notes are on the crystal's structure and ground state.", "The crystal's relaxation moved far from the starting structure."]}, "run_times": {"this_property": ["Our DFT code, r²SCAN single point with density of states (11 atoms, 7×7×7 k-mesh, 13×13×13 k-mesh for the density of states): 88 s on 16 vCPUs (Intel Xeon)."]}}